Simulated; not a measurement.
{"material": "amorphous Ge₃₁Se₄₄Te₂₅", "family": "selector and phase-change alloys", "design": {"base": "Se", "second": "Ge", "second_percent": 31, "third": "Te", "third_percent": 25, "fourth": null, "fourth_percent": 0}, "nominal_atomic_percent": {"Ge": 31.0, "Se": 44.0, "Te": 25.0}, "method": "One cell of this glass, which learned potentials quenched from the melt and DFT then relaxed. One cell's values scatter about the glass's. The melts were cooled under a load, which was chosen to bring six trial glasses near their measured densities. So fast a quench leaves more disorder than a real glass has, and the composition may really crystallise or unmix. VASP then calculated the cells in r²SCAN+rVV10 at one k-point, without spin. A cell counts as relaxed if no force is over 0.15 eV/Å. A learned potential proposes how the ions follow a strain or a field, and directions in which it slides are pinned. That can leave one cell's modulus a fifth too high. The moduli are Voigt's averages, an upper bound. Neighbours are counted within 0.4 Å of the sum of their covalent radii but not across four-membered rings, and their means are over the atoms. The mean bond length averages each kind of bond's median. The formation energy is from the elements' crystals and molecules, whose runs had their own cutoff and k-meshes, with no correction. The electrons' responses are plain r²SCAN's. The spectrum is of independent electrons on a finer mesh, with the empty bands raised by HSE06's shift. Tauc's line is fitted where α is 100,000 to 400,000 per cm. The index is at 1550 nm, from that spectrum alone. The index leaves out the defects' absorption, below the Tauc gap or under 0.25 eV in r²SCAN. A nearly gapless cell's index can be a fifth from the others'.", "check_against_measurements": {"summary": "Against measurements on chalcogenide films and glasses, this method's mean error, and its root-mean-square error in a change, were: density 3% low and 4% (32 cases, and 1 with no value); Young's modulus 14% low and 20% (32 cases); index 7% high and 11% (18 cases); dielectric constant κ 4% high and 24% (8 cases, and 2 with no value); Tauc gap 22% low and 29% (27 cases). Over amorphous materials of all sorts, they were 1% high and 2% for 50 bond lengths, and 1% high and 13% for 53 coordination numbers. Between like materials the Tauc gap did no better than predicting no change. There were too few cases to judge dielectric constant κ. No formation energy or thermal conductivity was compared.", "properties": {"density": {"bar": "met", "least_change_taken_as_resolved": "10%"}, "Young's modulus": {"bar": "missed, with an error in a change of 20%, against a bar of 13% and 44% for predicting no change", "least_change_taken_as_resolved": "22%"}, "refractive index": {"bar": "missed, with an error in a change of 11%, against a bar of 3.5% and 22% for predicting no change", "least_change_taken_as_resolved": "13%"}, "mean bond length": {"bar": "missed, with an error in a change of 2.7% among films, against a bar of 2% and 22% for predicting no change", "least_change_taken_as_resolved": "4%"}, "mean coordination number": {"bar": "missed, with an error in a change of 13% (15% among films), against a bar of 10% and 69% for predicting no change", "least_change_taken_as_resolved": "17%"}}, "failed": {"Tauc gap, between like materials": "an error in a change of 29%, against a bar of 9% and 24% for predicting no change"}}, "atoms_in_the_cell": {"Ge": 31, "Se": 44, "Te": 25}, "density_g_per_cm3": 4.668, "youngs_modulus_gpa": 15.184, "mean_coordination": 2.64, "mean_bond_length_angstrom": 2.474, "formation_energy_ev_per_atom": -0.114, "static_dielectric_constant": 13.033, "refractive_index": 3.016, "tauc_gap_ev": 1.02, "bulk_modulus_gpa": 13.705, "shear_modulus_gpa": 5.772, "electronic_dielectric_constant": 8.383, "hse06_gap_between_levels_at_gamma_ev": 1.016, "failures": [], "structure_from_the_learned_potential": {"cubic_cell_side_angstrom": 14.605, "positions_angstrom": {"Ge": [[1.563, 5.342, 3.594], [11.994, 11.505, 12.193], [6.18, 11.213, 6.026], [6.283, 1.973, 8.793], [9.361, 9.957, 12.057], [9.868, 2.025, 14.23], [0.608, 12.03, 3.728], [0.012, 2.353, 5.646], [2.275, 2.058, 3.073], [4.332, 8.14, 6.18], [13.972, 13.934, 10.389], [4.422, 12.869, 3.186], [6.713, 1.197, 12.367], [5.336, 9.308, 2.956], [2.111, 5.313, 6.08], [5.946, 9.538, 12.146], [11.314, 12.552, 4.172], [7.107, 0.094, 1.108], [13.118, 0.011, 13.816], [9.92, 2.618, 8.494], [1.873, 2.483, 13.054], [10.414, 6.894, 3.643], [3.623, 11.698, 10.615], [1.375, 5.117, 10.584], [2.176, 5.954, 14.266], [8.699, 5.95, 1.249], [11.792, 0.032, 7.111], [4.055, 3.678, 5.648], [13.194, 9.295, 3.628], [1.798, 14.13, 10.889], [2.652, 8.507, 11.885]], "Se": [[2.487, 1.665, 5.564], [11.604, 0.921, 0.812], [13.09, 12.256, 14.139], [7.741, 9.476, 13.707], [6.466, 5.324, 1.803], [14.043, 9.146, 5.845], [5.971, 0.215, 10.348], [2.398, 1.832, 10.835], [11.528, 9.209, 12.644], [8.675, 12.965, 1.377], [11.67, 12.298, 6.54], [3.499, 6.336, 11.482], [0.067, 3.418, 3.321], [11.804, 3.634, 9.482], [7.236, 9.935, 4.292], [2.922, 13.256, 8.963], [3.988, 9.635, 13.488], [0.488, 4.414, 12.932], [9.765, 12.273, 11.864], [1.033, 6.718, 1.754], [0.305, 10.181, 2.273], [5.012, 11.248, 1.584], [2.667, 12.696, 12.553], [12.736, 7.042, 3.112], [11.134, 10.408, 3.222], [8.12, 2.262, 1.236], [10.096, 0.261, 8.745], [5.367, 9.69, 7.646], [5.677, 0.308, 3.023], [9.09, 8.133, 2.075], [11.084, 4.012, 13.754], [3.343, 8.984, 4.202], [10.023, 4.693, 2.799], [9.087, 0.939, 12.295], [5.739, 14.238, 13.86], [2.463, 9.752, 9.906], [2.514, 7.268, 7.406], [6.001, 11.512, 10.817], [12.556, 0.764, 11.658], [13.322, 11.657, 10.229], [2.17, 13.462, 2.666], [3.641, 4.232, 3.081], [8.057, 3.333, 9.78], [4.23, 12.463, 5.469]], "Te": [[9.532, 10.82, 8.023], [3.985, 3.218, 14.458], [7.664, 12.931, 7.356], [8.675, 8.712, 9.812], [14.199, 7.14, 10.705], [4.641, 4.045, 8.683], [9.356, 5.797, 13.305], [9.455, 3.351, 6.054], [0.938, 0.634, 14.582], [14.592, 4.519, 7.218], [6.159, 7.493, 10.546], [0.411, 8.214, 13.126], [8.94, 13.543, 3.869], [9.542, 7.697, 5.967], [5.864, 6.251, 5.269], [5.326, 7.429, 1.011], [11.619, 1.823, 5.182], [13.39, 13.881, 3.352], [6.937, 5.358, 7.645], [11.73, 7.414, 7.62], [14.161, 0.425, 8.047], [6.34, 0.965, 6.484], [10.588, 5.896, 9.615], [0.928, 11.202, 6.182], [5.874, 3.669, 12.549]]}}, "structure_relaxed_by_dft": {"cubic_cell_side_angstrom": 14.692, "positions_angstrom": {"Ge": [[1.566, 5.427, 3.639], [11.953, 11.558, 12.138], [6.186, 11.331, 6.162], [6.32, 1.959, 8.91], [9.333, 9.941, 12.101], [9.909, 2.039, 14.299], [0.692, 12.149, 3.627], [0.101, 2.376, 5.748], [2.238, 2.135, 3.052], [4.357, 8.245, 6.289], [14.01, 13.988, 10.342], [4.53, 12.987, 3.201], [6.765, 1.164, 12.492], [5.423, 9.417, 3.098], [2.237, 5.363, 6.145], [5.926, 9.528, 12.259], [11.565, 12.736, 4.127], [7.209, 0.099, 1.147], [13.085, 14.66, 13.802], [9.968, 2.689, 8.535], [1.751, 2.359, 12.996], [10.503, 7.049, 3.724], [3.617, 11.69, 10.76], [1.585, 5.074, 10.644], [2.046, 5.82, 14.405], [8.758, 6.085, 1.327], [11.869, 0.106, 7.086], [4.186, 3.739, 5.562], [13.344, 9.387, 3.528], [1.741, 14.135, 10.893], [2.643, 8.553, 12.136]], "Se": [[2.569, 1.677, 5.504], [11.683, 0.953, 0.757], [13.023, 12.294, 14.102], [7.763, 9.395, 13.794], [6.528, 5.473, 1.931], [14.34, 9.115, 5.665], [5.924, 0.238, 10.484], [2.271, 1.78, 10.757], [11.556, 9.232, 12.542], [8.74, 13.026, 1.446], [11.662, 12.474, 6.491], [3.66, 6.41, 11.849], [0.025, 3.509, 3.425], [11.861, 3.698, 9.505], [7.306, 10.053, 4.456], [2.923, 13.175, 9.032], [3.983, 9.769, 13.661], [0.401, 4.315, 12.889], [9.685, 12.274, 11.88], [1.01, 6.771, 1.73], [0.382, 10.302, 2.173], [5.195, 11.328, 1.664], [2.65, 12.803, 12.639], [12.808, 7.138, 3.045], [11.33, 10.6, 3.164], [8.189, 2.285, 1.23], [10.228, 0.327, 8.78], [5.292, 9.836, 7.775], [5.71, 0.38, 2.989], [9.172, 8.28, 2.103], [11.06, 4.08, 13.901], [3.389, 9.085, 4.293], [10.101, 4.82, 2.832], [9.147, 0.96, 12.351], [5.933, 14.181, 13.951], [2.432, 9.714, 10.112], [2.559, 7.313, 7.504], [6.002, 11.512, 10.946], [12.563, 0.71, 11.631], [13.227, 11.752, 10.142], [2.303, 13.583, 2.617], [3.652, 4.315, 3.07], [8.104, 3.326, 9.881], [4.271, 12.572, 5.475]], "Te": [[9.444, 10.687, 8.169], [3.827, 2.904, 14.525], [7.695, 12.965, 7.527], [8.604, 8.678, 9.893], [14.517, 7.116, 10.556], [4.676, 4.029, 8.729], [9.278, 5.806, 13.446], [9.429, 3.401, 6.1], [0.841, 0.491, 14.522], [0.185, 4.5, 7.407], [5.918, 7.473, 10.607], [0.326, 7.986, 13.155], [9.145, 13.595, 3.905], [9.839, 8.183, 6.033], [5.943, 6.361, 5.397], [5.388, 7.565, 1.143], [11.728, 2.028, 5.275], [13.642, 14.094, 3.3], [6.968, 5.384, 7.781], [11.936, 7.454, 7.636], [14.303, 0.397, 7.985], [6.386, 0.844, 6.653], [10.678, 5.979, 9.622], [0.747, 11.377, 6.124], [5.857, 3.605, 12.865]]}}, "run_times": ["melt and quench on a learned NEP in LAMMPS, and an anneal on PET-MAD-S 1.6, 6 runs (100 atoms): 1,242 to 1,302 s each on 4 vCPUs (AMD EPYC).", "r²SCAN+rVV10 relaxation in VASP, 6 runs (100 atoms): 890 to 2,050 s each on 16 vCPUs (AMD EPYC, Intel Xeon).", "r²SCAN response to a field in VASP, 4 runs (100 atoms): 1,478 to 4,305 s each on 16 vCPUs (AMD EPYC, Intel Xeon).", "r²SCAN+rVV10 force constants in VASP, 4 runs (100 atoms): 478 to 943 s each on 16 vCPUs (AMD EPYC, Intel Xeon).", "r²SCAN+rVV10 elastic constants in VASP, 6 runs (100 atoms): 647 to 2,067 s each on 16 vCPUs (AMD EPYC, Intel Xeon).", "HSE06 levels in VASP, 4 runs (100 atoms): 209 to 350 s each on 16 vCPUs (AMD EPYC).", "r²SCAN optical spectrum in VASP, 4 runs (100 atoms): 425 to 1,311 s each on 16 vCPUs (AMD EPYC, Intel Xeon)."]}